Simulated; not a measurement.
{"formula": "BaCoNbO5", "space_group": "C2/c", "property": "effective masses", "method": {"name": "r²SCAN+U without spin–orbit coupling or phonons, as the bare bands' conductivity masses, averaged over each edge's carriers at 300 K", "program": "The DFT code and BoltzTraP2 26.3.1"}, "notes": ["A carrier's mass is the harmonic mean over directions.", "The distance to the next band is the least at one k-point, among the states within 0.1 eV of the edge.", "The moments are held in their order, which a real crystal may have lost at 300 K. Another order, even of nearly the same energy, can halve or double a heavy mass.", "These masses can depend strongly on the U, and with the same U two codes differed by a quarter in one of our tests. Real carriers in such a crystal may hop as small polarons, which are left out.", "The remaining notes are on the crystal's structure and ground state.", "In our tests on oxides, the gap in r²SCAN with a U missed measured ones by 0.5 eV on average, and was about as often too wide as too narrow.", "r²SCAN+U can choose the wrong magnetic order, or give one to a crystal that really has none."], "caution": "Some of these results are doubtful; see the notes after them.", "values": {"electron_mass_mₑ": 16, "electron_masses_by_direction_mₑ": {"at 14° from a": 10, "at 14° from the normal to the ab plane": 18, "along b": 24}, "electron_density_of_states_mass_mₑ": 10, "effective_density_of_conduction_states_at_300_K_per_cm3": 8.3e+20, "distance_to_the_next_conduction_band_of_its_spin_eV": 0.0, "hole_mass_mₑ": 4.7, "hole_masses_by_direction_mₑ": {"at 7° from the normal to the bc plane": 2.1, "at 7° from c": 12, "along b": 14}, "hole_density_of_states_mass_mₑ": 7.7, "effective_density_of_valence_states_at_300_K_per_cm3": 5.3e+20, "distance_to_the_next_valence_band_of_its_spin_eV": 0.0}, "structure": {"cell": {"a": 6.88, "b": 9.598, "c": 7.525, "beta": 111.66}, "sites": [["Ba", "4e", 0, 0.3306, 0.25], ["Co", "4e", 0, 0.6842, 0.25], ["Nb", "4a", 0, 0, 0], ["O", "4e", 0, 0.0559, 0.25], ["O", "8f", 0.0824, 0.1935, 0.5966], ["O", "8f", 0.1987, 0.4377, 0.9127]], "relaxed_in": "r²SCAN+U (U = 2.3 eV on Co)", "starting_structure": "a calculated one from the Alexandria database"}, "ground_state": {"method": "r²SCAN+U", "program": "dft", "energy_above_hull_meV_per_atom": 96, "magnetic_order": "antiferromagnetic"}, "notes_on_the_results": {"notes": ["The gap of these bands, 1.39 eV, is well under HSE06's, 2.66, but HSE06 can overstate the gaps of such compounds, so either may be the nearer.", "The magnetic cell is twice as large as the crystal's primitive cell. That folds the bands, so the next band can be the same one, brought from another wavevector."], "on_the_method": {"known_error": "We have no test on magnets or on bands as narrow as its electrons' and holes', whose masses depend strongly on the functional and the U, and whose real carriers often hop as small polarons."}}, "run_times": {"this_property": ["r²SCAN+U single point with band energies, 6 runs (32 atoms, 90 k-points, spin-polarised): from 34 s (bands at 1 k-point) to 2.4 min (bands at 320 k-points) on 16 vCPUs (AMD EPYC), summing to 9.8 min.", "BoltzTraP2, band interpolation and Boltzmann transport (32 atoms, 12 bands, 449 irreducible k-points): 5 s on 4 vCPUs (Intel Xeon).", "Together these used 2.6 vCPU-hours."]}}